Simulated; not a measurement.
{"formula": "Sc6SeO12", "space_group": "R-3", "property": "lattice thermal conductivity", "of": {"temperature_K": 300}, "method": {"name": "the phonons' Boltzmann equation with three-phonon, four-phonon and isotope scattering, and wave-like tunnelling between branches, on forces from r²SCAN", "program": "The DFT code, phono3py 4.13 and FourPhonon 1.3, with our own scripts for the force constants", "known_error": "In our test of r²SCAN near 300 K on 44 crystals that are bonded in three dimensions, it lay typically 13% above single crystals' measured values and 50% above polycrystals', and one in ten was off by a factor of 2."}, "notes": ["The crystal is taken as perfectly ordered, and any mixing of its elements on one kind of site, as in a solid solution, would usually lower the conductivity, and greatly if their masses differ widely.", "The conductivity is a mean over directions, for the perfect lattice as it is at 0 K, whether or not that survives to this temperature.", "The force constants were fitted to the forces in 74 randomly displaced supercells, with Born charges found by perturbation theory with r²SCAN.", "The strongest bonds set the cubic forces' share, which says little of a loosely held atom.", "The carriers' medians are weighted by the heat that each mode carries, and that of the free path needn't be the product of the other two. These medians follow whichever modes still carry the heat, so more scattering can raise them.", "Branches are counted from the lowest at each wavevector.", "The phonons' mesh has 375 wavevectors, and a listed mode's share of the heat is that of all its equivalent wavevectors together. The modes nearest Γ also stand for the longer waves that the mesh misses, so their shares, and those of the lowest frequencies, depend on the mesh.", "Tunnelling between branches is in the conductivity, and is left out of the shares of the heat and of the medians.", "An element's sites are numbered in the order in which the structure lists them.", "Wavevectors q are in the reciprocal axes of the conventional cell.", "The remaining notes are on the crystal's structure and ground state.", "The gap in r²SCAN is typically 20 to 30% too narrow, by our tests."], "values": {"conductivity_W_per_m_K": 6.5, "conductivity_by_axis_W_per_m_K": {"a": 5.9, "b": 5.9, "c": 7.7}, "isotopically_pure_conductivity_W_per_m_K": 6.5, "conductivity_in_100_nm_grains_W_per_m_K": 4.6, "conductivity_by_axis_within_one_100_nm_grain_W_per_m_K": {"a": 4.2, "b": 4.2, "c": 5.4}, "frequency_below_which_heat_is_carried_in_100_nm_grains_cm-1": {"50%": 109, "90%": 300}, "percent_of_heat_by_the_lowest_three_branches_in_100_nm_grains": 71, "lattice_thermal_diffusivity_mm2_per_s": 2.3, "isochoric_heat_capacity_MJ_per_m3_K": 2.79, "heat_carriers": {"median_free_path_nm": 34, "median_speed_km_per_s": 4.6, "median_lifetime_ps": 6.7, "percent_of_heat_capacity_that_carries_half_the_heat": 0.56}, "frequency_below_which_heat_is_carried_cm-1": {"50%": 92, "90%": 244}, "percent_of_heat_by_frequency_cm-1": {"0 to 50": 21, "50 to 100": 39, "100 to 150": 21, "150 to 200": 6, "200 to 250": 3, "250 to 300": 3, "300 to 350": 1, "350 to 400": 1, "over 400": 4}, "percent_of_heat_by_branch": {"1": 16, "2": 40, "3": 24, "4": 2, "5": 1, "6": 1, "7 to 57": 16}, "modes_that_carry_the_most_heat": [{"branch": 2, "at": "q = (1/5, 0, 0)", "equivalent_wavevectors": 6, "frequency_cm-1": 43, "speed_km_per_s": 5.1, "lifetime_ps": 49, "percent_of_heat": 12.8}, {"branch": 3, "at": "q = (0, 1/5, 1/5)", "equivalent_wavevectors": 6, "frequency_cm-1": 98, "speed_km_per_s": 8.1, "lifetime_ps": 9.7, "percent_of_heat": 5.3}, {"branch": 3, "at": "q = (1/5, 0, 0)", "equivalent_wavevectors": 6, "frequency_cm-1": 68, "speed_km_per_s": 7.7, "lifetime_ps": 6.7, "percent_of_heat": 4.0}, {"branch": 3, "at": "q = (1/5, 0, 1/5)", "equivalent_wavevectors": 6, "frequency_cm-1": 93, "speed_km_per_s": 7.7, "lifetime_ps": 7.5, "percent_of_heat": 3.7}, {"branch": 2, "at": "q = (0, 0, 1/5)", "equivalent_wavevectors": 2, "frequency_cm-1": 38, "speed_km_per_s": 4.9, "lifetime_ps": 36, "percent_of_heat": 2.9}, {"branch": 1, "at": "q = (0, 0, 1/5)", "equivalent_wavevectors": 2, "frequency_cm-1": 38, "speed_km_per_s": 4.9, "lifetime_ps": 36, "percent_of_heat": 2.9}, {"branch": 2, "at": "q = (1/5, 0, 1/5)", "equivalent_wavevectors": 6, "frequency_cm-1": 55, "speed_km_per_s": 4.9, "lifetime_ps": 13, "percent_of_heat": 2.7}, {"branch": 3, "at": "q = (0, 0, 1/5)", "equivalent_wavevectors": 2, "frequency_cm-1": 63, "speed_km_per_s": 8.1, "lifetime_ps": 13, "percent_of_heat": 2.7}], "heat_capacity_weighted_anharmonic_linewidth_percent_of_frequency": 2.0, "cubic_forces_at_classical_thermal_displacements_percent_of_harmonic": 13, "four_phonon_percent_of_heat_carrying_phonons_scattering": 10, "tunnelling_percent_of_conductivity": 10}, "structure": {"cell": {"a": 9.091, "c": 8.712}, "sites": [["Sc", "18f", 0.0406, 0.2545, 0.6417], ["Se", "3a", 0, 0, 0], ["O", "18f", 0.0283, 0.2225, 0.3993], ["O", "18f", 0.0399, 0.1841, 0.8875]], "relaxed_in": "r²SCAN", "starting_structure": "a calculated one from the Alexandria database"}, "ground_state": {"method": "r²SCAN", "program": "dft", "energy_above_hull_meV_per_atom": 2, "magnetic_order": "none"}, "notes_on_the_results": {"notes": ["The conductivity would be 11% higher without four-phonon scattering, and unchanged in the relaxation-time approximation.", "Our own correction for the longest sound waves, which phono3py's mesh samples poorly, gives 16% of the conductivity.", "The grains' walls are taken to scatter every phonon. The conductivity in grains includes 0.67 W/(m K) of tunnelling, which was calculated again with the walls' scattering added to the modes' widths. The values by axis within one grain include tunnelling.", "Tunnelling isn't calculated again for the mean values without four-phonon scattering and with one isotope of each element, but is held at 0.67 W/(m K).", "By the fitted force constants, the lowest optical mode at Γ is 152 cm⁻¹, with 77% of its kinetic energy on Sc and 23% on O (15% on O2); and the lowest mode of the waves that double the cell, at q = (0, 1/2, 1), is 101 cm⁻¹, moving the atoms mostly perpendicular to c, with 63% of its kinetic energy on Sc and 37% on O (21% on O2 and 17% on O1). A mode can be low because its atoms are heavy, so these shares needn't show which atom is held most loosely.", "A separate calculation of its harmonic spectrum, by frozen waves, found no imaginary mode at its own wavevectors."]}, "run_times": {"this_property": ["Drawing of randomly displaced supercells: 2 s on 4 vCPUs (Intel Xeon).", "r²SCAN single point, 56 runs: from 9 s (95 atoms, 4 k-points) to 22 s (95 atoms, 2×2×2 k-mesh) on 16 vCPUs (AMD EPYC), summing to 12 min.", "r²SCAN single point, 22 runs: from 16 s (57 atoms, 4 k-points) to 27 s (76 atoms, 4 k-points) on 4 vCPUs (AMD EPYC), summing to 7.7 min.", "r²SCAN DFPT permittivity and Born charges with their ground state (19 atoms, 54 k-points, further k-points of its own for the field's response): 30 s on 4 vCPUs (Intel Xeon 6975P-C).", "phono3py and FourPhonon, phonon Boltzmann transport with three-phonon scattering and randomly sampled four-phonon processes, after a fit of force constants to given forces (19 atoms, 375 three-phonon q-points): 3.9 min on 16 vCPUs (AMD EPYC).", "Together these used 4.8 vCPU-hours."]}}